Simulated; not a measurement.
{"formula": "MnPd6Au12", "space_group": "R-3", "property": "magnetic ground state among collinear orders", "method": {"name": "r²SCAN", "program": "dft", "known_error": "On metals of V to Ni other than oxides and halides in our tests, it told rightly whether a magnet has a net moment or is an antiferromagnet in 82 of 96, made strong magnets' net moments 14% too large on average, and gave moments to 13 of 22 that have no magnetic order. Its competing phases and elements may have used any of our builds. Put on one zero, their energies agreed within 0.13 meV per atom in nine of ten, but about one magnetic run in fifty ended in another state."}, "notes": ["The moments are spins alone, and a site's is that within a sphere whose radius is about 0.4 of its atom's shortest bond.", "The values with spin–orbit coupling rest on a further run, with no atom moved and the spins started along c. All the others leave it out.", "Plain r²SCAN's moments in the antiferromagnetic metals that we tested were about right where the measured ones are large, but 1 to 2 μB too high where those are about 2 μB or less. Plain r²SCAN also gives moments, small or large, to many metals that have no magnetic order."], "caution": "Some of these results are doubtful; see the notes after them.", "values": {"magnetic_order": "antiferromagnetic", "kind_of_order_is_decided_in_this_method": true, "net_moment_μB_per_formula_unit": 0.0, "site_moments_μB": {"Mn": [4.14, -4.14], "Pd": [0.05, -0.05]}, "with_spin_orbit": {"sizes_of_spin_moments_μB": {"Mn": 4.13}}, "without_it_on_the_same_k_points": {"sizes_of_spin_moments_μB": {"Mn": 4.14}}, "list_of_orders": [{"order": "the ground state's order (spins opposed in all of the Mn–Mn pairs at 6.86 Å)", "energy_meV_per_magnetic_atom": -10.5}, {"order": "spins opposed in 1/3 of the Mn–Mn pairs at 6.86 Å", "energy_meV_per_magnetic_atom": -5.2}, {"order": "spins opposed in 2/3 of the Mn–Mn pairs at 6.86 Å", "energy_meV_per_magnetic_atom": -4.1}, {"order": "parallel spins", "energy_meV_per_magnetic_atom": 0}]}, "structure": {"cell": {"a": 9.756, "c": 11.756}, "sites": [["Mn", "3a", 0, 0, 0], ["Pd", "18f", 0.0336, 0.4435, 0.706], ["Au", "18f", 0.0374, 0.1847, 0.8101], ["Au", "18f", 0.065, 0.8445, 0.4137]], "relaxed_in": "r²SCAN", "starting_structure": "a calculated one from the Alexandria database"}, "ground_state": {"method": "r²SCAN", "program": "dft", "energy_above_hull_meV_per_atom": 60}, "notes_on_the_results": {"notes": ["By their coarse meshes of k-points, the list's energies can be several meV off.", "Spins are opposed in all of the Mn–Mn pairs at 6.86 Å and in none at 9.65 Å. The spins form alternating (001) layers, 3.9 Å apart. With its spins parallel, the net moment is 4.79 μB per formula unit, which counts the spin outside the spheres too.", "This is the lowest state found from four collinear starts. The list's distances and energies, per Mn, are from rougher runs with fewer k-points, on the structure relaxed from parallel spins. With the two compared states relaxed and with the full k-points, this state lies 5.2 meV per Mn below parallel spins."]}}